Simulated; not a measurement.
{"formula": "Cu4In3AlSe8", "space_group": "P1", "property": "large polarons", "method": {"name": "r²SCAN, by Fröhlich's model and Feynman's solution of it, from the band masses, the Born charges and the vibrations at Γ", "program": "dft", "known_error": "In our tests on six simple semiconductors and halides, the electrons' coupling lay within 20% of the value that follows from measurements in five (listed by Devreese, arXiv:cond-mat/0004497) and was half of it in CuCl (whose measured phonon we took from memory), and holes, edges of d or f bands and compounds of Pb, Bi or Po weren't tested."}, "notes": ["Spin–orbit coupling is left out. Where an edge is made of the levels of In or Se, other than s levels, it can change that carrier's mass severalfold, and the other values change with the mass.", "Masses are in electron masses, at the polar phonons' energy from each band edge, and α is the Fröhlich coupling. The model leaves out short-range forces, which can trap a carrier whatever its α.", "The remaining notes are on the crystal's structure and ground state.", "r²SCAN puts Cu's and Ag's filled d levels too high, so such a compound's gap is typically 0.6 to 1.1 eV too narrow, and can close."], "caution": "Some of these results are doubtful; see the notes after them.", "values": {"electron_frohlich_coupling": 0.118, "electron_polaron_binding_meV": 3.1, "electron_polaron_mass_m_e": 0.065, "hole_frohlich_coupling": 0.377, "hole_polaron_binding_meV": 10, "hole_polaron_mass_m_e": 0.72, "mean_longitudinal_polar_phonon_meV": 27}, "structure": {"cell": {"a": 5.749, "b": 7.049, "c": 10.761, "alpha": 90.12, "beta": 74.51, "gamma": 65.94}, "sites": [["Cu", "1a", 0, 0, 0], ["Cu", "1a", 0.1216, 0.1317, 0.6359], ["Cu", "1a", 0.4911, 0.5154, 0.5113], ["Cu", "1a", 0.6203, 0.6337, 0.1257], ["In", "1a", 0.2436, 0.2579, 0.2559], ["In", "1a", 0.3764, 0.3822, 0.8757], ["In", "1a", 0.8658, 0.8826, 0.3855], ["Al", "1a", 0.7485, 0.7571, 0.7556], ["Se", "1a", 0.0646, 0.8212, 0.5824], ["Se", "1a", 0.192, 0.929, 0.1792], ["Se", "1a", 0.3131, 0.0494, 0.815], ["Se", "1a", 0.4141, 0.2142, 0.461], ["Se", "1a", 0.5906, 0.3169, 0.0656], ["Se", "1a", 0.7085, 0.4501, 0.6821], ["Se", "1a", 0.7719, 0.5723, 0.317], ["Se", "1a", 0.912, 0.7076, 0.9435]], "relaxed_in": "r²SCAN", "starting_structure": "a calculated one from the Materials Project"}, "ground_state": {"method": "r²SCAN", "program": "dft", "energy_above_hull_meV_per_atom": 3, "magnetic_order": "none"}, "notes_on_the_results": {"notes": ["ε∞ is 10.07 and ε₀ is 12.8, and 1/ε∞ − 1/ε₀, as a mean over directions, is 0.0209. The longitudinal polar modes that screen most lie between 18 and 43 meV.", "Electrons: the conductivity mass is 0.064, and α uses ⟨√m⟩² = 0.060. Summed over the polar modes, α is 0.12, and with a mean phonon of 27 meV the length √(ħ/2mω) is 48.9 Å. The polaron is bound by 3.1 meV, and its mass is 0.065.", "Holes: the conductivity mass is 0.67, and α uses ⟨√m⟩² = 0.64. Summed over the polar modes, α is 0.38, and with a mean phonon of 27 meV the length √(ħ/2mω) is 15.0 Å. The polaron is bound by 10.1 meV, and its mass is 0.72. By direction and band, the masses run from about 0.072 to 1.5 or more, so one mass stands for them only roughly.", "Each band within 0.12 eV of an edge is calculated out to 0.4 Å⁻¹ from it, and interpolated smoothly between the calculated directions. The conductivity mass is from the carriers' mean squared speed in those bands, by Boltzmann's weights. Their kT is set to two fifths of the phonons' energy, so that a parabolic band's current would be carried at that energy.", "For the coupling and the range of masses, a band is taken as a parabola in each direction, which understates α and the polaron's mass where it flattens further out. Where it doesn't reach the phonons' energy, the parabola is fitted where it comes nearest to that, and is rough. In the coupling, a split-off band counts by its Boltzmann factor at 300 K, or is left out if it's over 0.04 eV away and flat in some direction. A polaron's mass is the conductivity mass times the factor that Feynman's whole solution gives for the ellipsoid that best fits its band.", "With so narrow a calculated gap, ε∞ and a light band's mass can be far off, and the polarons' values with them."]}, "run_times": {"this_property": ["r²SCAN DFPT Γ-point phonons, permittivity and Born charges with their ground state (16 atoms, 120 k-points, further k-points of its own for the field's response): 12 min on 16 vCPUs (AMD EPYC).", "r²SCAN single point with band energies (16 atoms, 72 k-points, bands at 189 k-points): 76 s on 16 vCPUs (Intel Xeon).", "Together these used 3.6 vCPU-hours."]}}